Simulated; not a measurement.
{"formula": "C14H18Br2HgN2", "space_group": "P-1", "property": "band gap", "method": {"name": "HSE06, without phonons or spin–orbit coupling, but for the values that name the coupling", "program": "dft", "known_error": "In our tests on crystals of molecules or rare-gas atoms, HSE06's gap was 2 to 4.6 eV narrower than our G₀W₀'s and 3.8 narrower than one measured band gap, though 0.3 above one edge of absorption."}, "notes": ["The change that spin–orbit coupling makes to the gap is from HSE06 made self-consistent with it.", "Coordinates of k are in the reciprocal axes of the conventional cell."], "structure": {"cell": {"a": 7.914, "b": 8.723, "c": 12.23, "alpha": 77.03, "beta": 86.16, "gamma": 75.74}, "sites": [["N", "2i", 0.039, 0.2925, 0.0653], ["N", "2i", 0.0653, 0.0724, 0.33], ["H", "2i", 0.0091, 0.6443, 0.4595], ["H", "2i", 0.0421, 0.887, 0.1794], ["H", "2i", 0.2005, 0.8448, 0.6527], ["H", "2i", 0.2274, 0.6242, 0.9203], ["H", "2i", 0.2751, 0.9598, 0.835], ["H", "2i", 0.3017, 0.2013, 0.0432], ["H", "2i", 0.3154, 0.151, 0.4668], ["H", "2i", 0.3408, 0.143, 0.7893], ["H", "2i", 0.3287, 0.9735, 0.3175], ["H", "2i", 0.3207, 0.538, 0.4075], ["H", "2i", 0.3214, 0.2312, 0.5855], ["H", "2i", 0.3991, 0.0193, 0.5937], ["H", "2i", 0.3788, 0.6325, 0.1644], ["H", "2i", 0.36, 0.8415, 0.1116], ["H", "2i", 0.4019, 0.6379, 0.4949], ["H", "2i", 0.4173, 0.0124, 0.9177], ["H", "2i", 0.4362, 0.701, 0.0236], ["H", "2i", 0.4523, 0.674, 0.3498], ["Hg", "2i", 0.0955, 0.3468, 0.242], ["C", "2i", 0.0251, 0.7655, 0.4234], ["C", "2i", 0.019, 0.8339, 0.1113], ["C", "2i", 0.0927, 0.9517, 0.639], ["C", "2i", 0.1206, 0.1044, 0.5919], ["C", "2i", 0.1236, 0.6886, 0.9678], ["C", "2i", 0.1511, 0.1473, 0.9216], ["C", "2i", 0.1728, 0.2132, 0.0117], ["C", "2i", 0.1603, 0.7505, 0.0568], ["C", "2i", 0.1909, 0.7889, 0.3926], ["C", "2i", 0.2035, 0.9466, 0.3449], ["C", "2i", 0.3044, 0.0603, 0.8632], ["C", "2i", 0.2994, 0.1269, 0.5581], ["C", "2i", 0.3499, 0.6525, 0.4116], ["C", "2i", 0.344, 0.7307, 0.0906], ["Br", "2i", 0.1975, 0.4968, 0.7058], ["Br", "2i", 0.4233, 0.2941, 0.2379]], "relaxed_in": "r²SCAN+rVV10", "starting_structure": "a measured one from the Crystallography Open Database"}, "values": {"band_gap_eV": 4.61, "gap_type": "direct", "valence_top_at": "zone-boundary point k = (0, 0.5, 0.5)", "conduction_bottom_at": "zone-boundary point k = (0, 0.5, 0.5)", "least_direct_gap_eV": 4.61, "band_gap_with_spin_orbit_eV": 4.56, "least_direct_gap_with_spin_orbit_eV": 4.56}, "ground_state": {"method": "r²SCAN+rVV10", "program": "dft", "energy_above_hull_meV_per_atom": 159, "band_gap_eV": 3.67, "band_gap_with_spin_orbit_eV": 3.63, "magnetic_order": "none"}, "notes_on_the_results": {"notes": ["The remaining notes are on the crystal's structure and ground state.", "Its volume ends 9% smaller than in the measured structure from which it began. The calculation leaves out thermal and zero-point expansion."]}, "run_times": {"this_property": ["HSE06 single point with band energies (74 atoms, 8 k-points, bands at 4 k-points): 31 s on 32 vCPUs (Intel Xeon).", "HSE06 single point (74 atoms, 6 k-points): 31 s on 32 vCPUs (Intel Xeon).", "HSE06+SOC single point (74 atoms, 6 k-points): 2.8 min on 32 vCPUs (Intel Xeon).", "Together these used 2.1 vCPU-hours."]}}